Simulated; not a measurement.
{"formula": "MgZnS2", "space_group": "Pmc2_1", "property": "point defect", "of": {"defect": "Zn on S's site", "site": ["S", "2a", 0, 0.1737, 0.3853]}, "method": {"name": "HSE06 supercell at one k-point, with the atoms held where r²SCAN left them after a search in PBEsol, and corrected for its size", "program": "VASP 6.6.1, with our DFT code for the band gap and the permittivities, and pydefect 0.10.1 for the correction"}, "notes": ["Only the nearest neighbours are listed, so longer bonds may be left out.", "The remaining notes are on the crystal's structure and ground state.", "The gap in r²SCAN is typically 20 to 30% too narrow, by our tests."], "caution": "Some of these results are doubtful; see the notes after them.", "values": {"host_band_gap_eV": 3.88, "stable_charges": [2, 1, 0, -1], "further_charges_may_be_stable": true, "transition_levels": [{"charges": "+2/+1", "above_valence_band_eV": 2.16, "below_conduction_band_eV": 1.72}, {"charges": "+1/0", "above_valence_band_eV": 2.62, "below_conduction_band_eV": 1.27}, {"charges": "0/-1", "above_valence_band_eV": 3.44, "below_conduction_band_eV": 0.44}]}, "structure": {"cell": {"a": 3.906, "b": 6.795, "c": 6.368}, "sites": [["Mg", "2a", 0, 0.1708, 0], ["Zn", "2b", 0.5, 0.336, 0.5], ["S", "2a", 0, 0.1737, 0.3853], ["S", "2b", 0.5, 0.3434, 0.8679]], "relaxed_in": "r²SCAN", "starting_structure": "a calculated one from the Alexandria database"}, "ground_state": {"method": "r²SCAN", "program": "our DFT code", "energy_above_hull_meV_per_atom": 26, "magnetic_order": "none"}, "notes_on_the_results": {"notes": ["Charges from +2 to −4 were calculated, in a supercell of 48 atoms whose images lie 10.1 Å apart. There, at one mean-value k-point, away from Γ, VASP relaxed 22 defect structures with PBEsol, and then, with r²SCAN, the best at each charge that the defect held. A relaxation stops, often at its first step in the second functional, once it is predicted to gain under 4 meV more in the first or 8 meV in the second, and that gain is counted. One that runs out of steps may have up to 50 meV left. The size correction (after Kumagai and Oba) uses a static permittivity of 7.1 to 7.6 by axis. Of two sites it is on the one that is lowest at a charge of −4, by 1.03 eV in PBEsol. Its other charges were started only there, and on another site its levels may differ.", "VASP then ran HSE06 on five of the defect's structures and on the perfect cell, with the atoms held. Those are the states that were stable in r²SCAN or might become so, and the hybrid hasn't tested any other charge. The valence-band top is the perfect cell's highest level, moved by r²SCAN's step from its k-point to the true top, and the gap of 3.9 eV is HSE06's by our DFT code.", "As the Fermi level rises through the gap, the defect's charge seems to go from +2 to +1, then 0, then −1. (+2/+1) lies 2.16 eV above the valence-band top and 1.72 eV below the conduction-band bottom. (+1/0) lies 2.62 eV above the valence-band top and 1.27 eV below the conduction-band bottom. (0/−1) lies 3.44 eV above the valence-band top and 0.44 eV below the conduction-band bottom.", "Counting from the valence-band top, the study from r²SCAN's energies, in the same gap, has (+2/+1) at 2.01 eV; (+1/0) at 2.56 eV; (0/−1) at 3.36 eV.", "At a charge of −1, with one unpaired electron and 53% of the atoms' spin on one Zn and one Mg, it has 2 Zn at 2.34 Å and 2 Mg at 2.60 Å, where S had 2 Zn at 2.36 Å and 2 Mg at 2.45 Å, and lies 0.4 Å off the site. At a charge of 0, it has 2 Zn at 2.35 Å and 2 Mg at 2.73 to 2.81 Å, where S had 2 Zn at 2.36 Å and 2 Mg at 2.45 Å, and lies 0.4 Å off the site. At a charge of +1, with one unpaired electron and 68% of the atoms' spin on three Zn, it has 2 Zn at 2.47 Å and 1 Mg at 2.89 Å, where S had 2 Zn at 2.36 Å and 2 Mg at 2.45 Å (of which 1 Mg is now 3.54 Å away), and lies 0.3 Å off the site, and one Mg atom has moved 1.1 Å away from the defect's site. At a charge of +2, it has 2 Zn at 2.74 Å, 2 Mg at 3.26 to 3.36 Å and 1 S at 3.33 Å, where S had 2 Zn at 2.36 Å and 2 Mg at 2.45 Å, and lies 0.6 Å off the site, and one Mg atom has moved 1.1 Å away from the defect's site.", "The study in r²SCAN has these doubts, which the hybrid hasn't tested. A separate search, for the crystal's doping limits, found this defect lower, with a formation energy at the valence-band top of −2.22 eV at a charge of +4 and −1.22 eV at +3, though perhaps on another site. So a stable charge or a level may be missing or wrong here.", "HSE06 often makes so wide a gap too narrow, by a few tenths of an eV or, in the widest, by over 2 eV, so levels may lie further from one edge or both than is given, and one just inside the true gap may be missed."], "on_the_method": {"known_error": "This sort of defect wasn't checked systematically, but donors' levels deeper than 0.1 eV were 0.3 eV from measured ones on average, and anion vacancies' 0.5 eV."}}, "run_times": {"this_property": ["Our DFT code, r²SCAN single point (8 atoms, 54 k-points): 7 s on 4 vCPUs (AMD EPYC).", "Our DFT code, HSE06 single point with band energies (8 atoms, 45 k-points, bands at 1 k-point): 25 s on 16 vCPUs (AMD EPYC).", "Our DFT code, r²SCAN single point with band energies (8 atoms, 128 k-points, bands at 4 k-points): 10 s on 4 vCPUs (AMD EPYC).", "Our DFT code, r²SCAN DFPT Γ-point phonons, permittivity and Born charges with their ground state (8 atoms, 54 k-points, further k-points of its own for the field's response): 44 s on 16 vCPUs (Intel Xeon).", "pydefect, finite-size charge corrections, 29 runs: 2 to 4 s each on 4 vCPUs (AMD EPYC), summing to 91 s.", "Its runs, timed or not, include those on the perfect crystal, and the semilocal search for the defect's structures."]}}